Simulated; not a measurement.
{"formula": "GaAl7N8", "space_group": "Cm", "property": "a dopant's or impurity's charge states, levels and formation energy", "of": {"defect": "Sn on Ga's site"}, "series": ["Guests on Ga's site in GaAl7N8 (Cm)", "Sn on Ga's site in different crystals"], "results": {"r²SCAN": {"method": {"name": "r²SCAN supercell at one k-point, searched from several starting structures in PBEsol, corrected for its size, and set against HSE06's band edges, with the energies of the states that are stable or nearly so from a larger supercell of 128 atoms", "program": "VASP 6.6.1 for the supercells and the alignment of the band edges, and our DFT code for the host's permittivities, gap in HSE06 and competing phases, with our own scripts for the search, the relaxations and the size correction", "known_error": "As it's run here, 16 levels of single donors were 0.12 eV from measured ones on average, or 39% of their mean depth. It gave no value for 4 more, which may be the harder ones. The tests of the method as it's run here weren't blind: the calculation, and our rules for which values count, were refined after results on those cases had been seen, though nothing was fitted to them. With earlier builds and no larger supercell, a blind test missed our pass mark on 20 donors, whose depths were 0.15 eV from measured ones on average (75% of the mean depth). Formation energies were checked only for 8 interstitial 3d metals in Si, and were 0.43 eV (16%) from measured ones on average, and mostly too low.", "formation_energies": "They are VASP's, all lowered by 0.02 eV, which is our DFT code's difference from it on single points at a charge of +1, each with its own elements. That is because VASP's PAW files here are lighter."}, "values": {"host_band_gap_in_HSE06_eV": 5.23, "stable_charges": null, "transition_levels": [{"charges": "+1/0", "above_valence_band_eV": null, "below_conduction_band_eV": null}, {"charges": "0/-1", "above_valence_band_eV": null, "below_conduction_band_eV": null}], "formation_energy_with_fermi_level_at_valence_band_top_eV": {"+1": -0.67, "0": null, "-1": 8.43, "-2": 14.21}, "formation_energy_with_fermi_level_in_mid_gap_eV": 1.94, "growth_for_these_energies": {"favours_the_defect": "most", "chemical_potentials_from_elements_at_0_K_eV": {"Sn": 0.0, "Ga": -0.27}, "in_equilibrium_with": ["N₂ gas at 1000 K and 1 bar", "elemental Sn", "solid GaN from the Materials Project"]}, "unpaired_electrons": {"+1": 0, "0": 1, "-1": 0}}, "bader_charges": {"method": "Bader's partition of r²SCAN's density in our DFT code, on VASP's structures and spins, in units of e. They are usually much smaller than formal charges.", "by_the_cell's_charge": {"+1": {"guest": 2.06, "atom_that_it_replaces": 1.65, "nearest_neighbours": [{"element": "N", "count": 4, "mean_charge": -2.21, "in_the_perfect_crystal": -2.29}]}, "−1": {"guest": 1.06, "atom_that_it_replaces": 1.65, "nearest_neighbours": [{"element": "N", "count": 3, "mean_charge": -2.29, "in_the_perfect_crystal": -2.29}]}}}, "second_code": {"method": "Our DFT code repeated the stable states in r²SCAN as single points on VASP's structures and spins, with its own PAW files and its own energies of the elements. It then searched each for a lower electronic state, with the spin free and the atoms held. The structures, the band edges, any change in a larger supercell and any hydrogen-like estimate are taken from the first calculation, so those aren't checked. For a localised carrier only the closed shell at its structure was repeated, since its energy is taken from that.", "formation_energy_from_the_elements_in_mid_gap": {"VASP_eV": 2.23, "dft_eV": 2.21, "difference_as_percent": -0.8}, "search_by_charge": {"+1": "It found no state more than 0.05 eV lower.", "−1": "It found no state more than 0.05 eV lower."}}}, "HSE06": {"method": {"name": "HSE06 supercell at one k-point, with the atoms relaxed from where r²SCAN left them after a search in PBEsol, and corrected for its size, with r²SCAN's changes of energy in a larger supercell of 128 atoms", "program": "Our DFT code, after the semilocal runs in VASP 6.6.1, with our own scripts for the search, the relaxations and the size correction", "known_error": "As it's run here, 19 levels of single donors were 0.10 eV from measured ones on average, or 32% of their mean depth. It gave no value for 1 more, which may be the harder ones. The tests of the method as it's run here weren't blind: the calculation, and our rules for which values count, were refined after results on those cases had been seen, though nothing was fitted to them. With an earlier build of VASP, no larger supercell and the atoms held, a blind test missed our pass mark on 20 donors, whose depths were 0.13 eV from measured ones on average (59% of the mean depth)."}, "values": {"host_band_gap_eV": 5.23, "stable_charges": [1, -1], "transition_levels": [{"charges": "+1/-1", "above_valence_band_eV": 4.49, "below_conduction_band_eV": 0.74}]}}, "DD-RSH-CAM": {"method": {"name": "DD-RSH-CAM supercell at one k-point, with the atoms relaxed from where r²SCAN left them after a search in PBEsol, and corrected for its size, with r²SCAN's changes of energy in a larger supercell of 128 atoms", "program": "Our DFT code, after the semilocal runs in VASP 6.6.1, with our own scripts for the search, the relaxations and the size correction", "known_error": "As it's run here, 20 levels of single donors were 0.15 eV from measured ones on average, or 50% of their mean depth, and mostly too deep. The tests of the method as it's run here weren't blind: the calculation, and our rules for which values count, were refined after results on those cases had been seen, though nothing was fitted to them. With an earlier build of VASP, no larger supercell and the atoms held, a blind test missed our pass mark on 17 donors, whose depths were 0.19 eV from measured ones on average (79% of the mean depth)."}, "values": {"host_band_gap_eV": 5.99, "stable_charges": [1, -1], "transition_levels": [{"charges": "+1/-1", "above_valence_band_eV": 5.12, "below_conduction_band_eV": 0.87}]}}}, "formation_energy_from_the_elements_in_mid_gap": {"about": "The guest comes from its element at 0 K, and any atom that it replaces returns to its own, so no compound limits their chemical potentials. The Fermi level is in the middle of HSE06's gap, and each method has its own lowest charge there. The elements have r²SCAN's structures and magnetic orders in each method, but for weak moments and moves worth under 0.05 eV, and any change that r²SCAN found in a larger supercell is added in each. Unless it's noted otherwise, the r²SCAN and rev-vdW-DF2 values are VASP's, shifted by our DFT code's difference from it on single points in r²SCAN. The HSE06 value comes from the same code and supercells as its levels, with no dispersion forces. The rev-vdW-DF2 value comes from single points in VASP on r²SCAN's structures and spins, at each charge within 0.5 eV of the lowest in r²SCAN. HSE06's and rev-vdW-DF2's formation energies haven't been checked against measurements.", "r²SCAN": {"program": "VASP, shifted towards our DFT code", "charge": 1, "energy_eV": 2.21}, "HSE06": {"program": "our DFT code", "charge": 1, "energy_eV": 2.27, "by_charge_with_fermi_level_at_valence_band_top_eV": {"+1": -0.34, "−1": 8.63}}, "rev-vdW-DF2": {"program": "VASP, shifted towards our DFT code", "charge": 1, "energy_eV": 2.21}, "agreement": {"on_the_sign": "they agree", "spread_eV": 0.06, "spread_as_percent_of_the_mean_size": 3}}, "explaining_quantities": {"about": "These are for the first supercell, and the charges that came out stable, except those whose energy is only an estimate. Each functional relaxes from the last one's structure, and stops once it's predicted to gain under 8 meV more (16 in r²SCAN, after its first step), so distances may be a few hundredths of an Å off its own minimum, or still the last one's. One k-point can split bonds that should be equal, by as much as 6% for a soft centre in a narrow gap, and so a splitting of that size doesn't show a real distortion. A guest's move off its site may be false too. Orbitals are Kohn–Sham ones at the supercell's one k-point, which misses the band edges, and count from that functional's own valence-band top with no correction for the cell's charge, so they aren't transition levels. The nearest atoms needn't all be bonded.", "host_band_edges_on_r²SCAN's_structure_with_the_mean_potentials_aligned": {"r²SCAN": {"valence_band_top_eV": 0.0, "conduction_band_bottom_eV": 4.48}, "HSE06": {"valence_band_top_eV": -0.63, "conduction_band_bottom_eV": 4.59}}, "host_static_permittivity_in_r²SCAN_principal_values": [8.0, 8.0, 9.3], "r²SCAN": {"moments_and_shares": "within VASP's atomic spheres", "nearest_atoms_of_the_replaced_atom_Å": {"N": [1.94, 1.94, 1.94, 1.95]}, "by_charge": {"+1": {"is_settled": false, "no_atom_moved_in_this_functional": true, "nearest_atoms_Å": {"N": [2.02, 2.02, 2.02, 2.04]}, "guest_off_its_site_Å": 0.02, "largest_move_of_a_host_atom_Å": 0.09, "the_cell's_moment_μB": 0, "highest_filled_orbital": {"eV": -0.23, "percent_on_the_guest": 0}, "lowest_empty_orbital": {"eV": 4.67, "percent_on_the_guest": 24}}, "0": {"is_settled": false, "nearest_atoms_Å": {"N": [2.12, 2.12, 2.14, 2.24]}, "guest_off_its_site_Å": 0.07, "largest_move_of_a_host_atom_Å": 0.33, "percent_of_the_trapped_carrier_on_the_guest": 32}, "-1": {"is_settled": false, "nearest_atoms_Å": {"N": [2.14, 2.15, 2.15, 2.72]}, "guest_off_its_site_Å": 0.07, "largest_move_of_a_host_atom_Å": 0.83, "the_cell's_moment_μB": 0, "highest_filled_orbital": {"eV": 2.69, "percent_on_the_guest": 35}, "lowest_empty_orbital": {"eV": 5.15, "percent_on_the_guest": 28}}}}, "HSE06": {"moments_and_shares": "Hirshfeld's and Voronoi's, in our DFT code", "nearest_atoms_of_the_replaced_atom_Å": {"N": [1.93, 1.93, 1.94, 1.95]}, "by_charge": {"+1": {"no_atom_moved_in_this_functional": true, "nearest_atoms_Å": {"N": [2.02, 2.02, 2.02, 2.04]}, "guest_off_its_site_Å": 0.02, "largest_move_of_a_host_atom_Å": 0.09, "the_cell's_moment_μB": 0, "highest_filled_orbital": {"eV": -0.25, "percent_on_the_guest": 0}, "lowest_empty_orbital": {"eV": 5.54, "percent_on_the_guest": 18}}, "-1": {"nearest_atoms_Å": {"N": [2.13, 2.13, 2.13, 2.73]}, "guest_off_its_site_Å": 0.07, "largest_move_of_a_host_atom_Å": 0.85, "the_cell's_moment_μB": 0, "highest_filled_orbital": {"eV": 2.84, "percent_on_the_guest": 30}, "lowest_empty_orbital": {"eV": 5.85}}}}, "DD-RSH-CAM": {"moments_and_shares": "Hirshfeld's and Voronoi's, in our DFT code", "nearest_atoms_of_the_replaced_atom_Å": {"N": [1.93, 1.93, 1.94, 1.95]}, "by_charge": {"+1": {"no_atom_moved_in_this_functional": true, "nearest_atoms_Å": {"N": [2.02, 2.02, 2.02, 2.04]}, "guest_off_its_site_Å": 0.02, "largest_move_of_a_host_atom_Å": 0.09, "the_cell's_moment_μB": 0, "highest_filled_orbital": {"eV": -0.26, "percent_on_the_guest": 0}, "lowest_empty_orbital": {"eV": 6.46, "percent_on_the_guest": 16}}, "-1": {"nearest_atoms_Å": {"N": [2.12, 2.12, 2.13, 2.75]}, "guest_off_its_site_Å": 0.06, "largest_move_of_a_host_atom_Å": 0.85, "the_cell's_moment_μB": 0, "highest_filled_orbital": {"eV": 3.03, "percent_on_the_guest": 31}, "lowest_empty_orbital": {"eV": 6.75, "percent_on_the_guest": 17}}}}}, "structure": {"host": {"relaxed_in": "r²SCAN", "relaxed_by": "our DFT code", "cell": {"a": 10.019, "b": 6.231, "c": 7.364, "beta": 132.87}, "sites": [["Ga", "2a", 0, 0, 0], ["Al", "2a", 0.0854, 0, 0.6667], ["Al", "2a", 0.5012, 0, 0.0005], ["Al", "2a", 0.5827, 0, 0.666], ["Al", "4b", 0.2511, 0.2502, 0.5008], ["Al", "4b", 0.3348, 0.2494, 0.1681], ["N", "2a", 0.3109, 0, 0.0007], ["N", "2a", 0.3929, 0, 0.6667], ["N", "2a", 0.8052, 0, 1], ["N", "2a", 0.8928, 0, 0.6602], ["N", "4b", 0.0613, 0.2506, 0.5008], ["N", "4b", 0.1471, 0.2548, 0.1709]], "starting_structure": "an ordered model of a disordered alloy, made by putting other elements into a structure from the Materials Project or the Crystallography Open Database and relaxing it with the learned potential PET-OMat"}, "defect_in_r²SCAN": {"supercell_vectors_Å": [[-5.009, -6.231, -5.396], [5.009, -6.231, 5.396], [-5.01, -6.231, 5.398]], "the_16_nearest_atoms_from_the_guest_by_charge_Å": {"+1, not settled": [["N", 0.63, -1.66, 0.97], ["N", 0.64, 1.66, 0.97], ["N", 0.65, 0.0, -1.92], ["N", -2.04, 0.0, 0.01], ["N", 3.06, 0.0, 0.01], ["Al", 2.54, -1.58, 0.93], ["Al", 2.54, 1.58, 0.93], ["Al", 2.56, 0.0, -1.82], ["Al", -2.55, -1.59, 0.93], ["Al", -2.55, 1.59, 0.93], ["Al", -2.56, 0.0, -1.83], ["Al", -0.01, 1.58, -2.73], ["Al", -0.01, -1.58, -2.73], ["Al", -0.01, -3.16, 0.01], ["Al", -0.01, 3.16, 0.01], ["Al", -0.01, -1.58, 2.75]], "0, not settled": [["N", 0.74, -1.69, 1.04], ["N", 0.74, 1.68, 1.05], ["N", 0.8, -0.01, -1.98], ["N", -2.24, -0.01, 0.07], ["Al", -2.53, -0.01, -1.77], ["Al", 0.06, 1.56, -2.69], ["Al", 0.06, -1.57, -2.69], ["Al", 0.06, 3.13, 0.06], ["Al", 0.06, -3.14, 0.06], ["Al", -2.53, 1.58, 0.98], ["Al", -2.53, -1.6, 0.98], ["N", 3.16, -0.01, 0.05], ["Al", 0.06, 1.58, 2.78], ["Al", 2.66, -0.01, -1.79], ["Al", 0.06, -1.59, 2.78], ["Al", 2.62, 1.57, 0.98]], "-1, not settled": [["N", 0.83, 1.7, 1.01], ["N", 0.84, -1.69, 1.01], ["N", 0.86, 0.01, -1.97], ["N", -2.72, 0.02, 0.0], ["Al", 0.09, -3.09, 0.03], ["Al", 0.09, -1.53, -2.71], ["Al", 0.09, 3.11, 0.03], ["Al", 0.1, 1.55, -2.71], ["Al", -2.55, -1.56, 0.93], ["Al", 0.09, -1.57, 2.72], ["Al", -2.56, 0.01, -1.82], ["Al", 0.09, 1.59, 2.71], ["Al", -2.56, 1.59, 0.93], ["Al", 2.7, -1.55, 0.93], ["Al", 2.69, 1.57, 0.92], ["Al", 2.72, 0.01, -1.8]]}}}, "notes": {"on all the methods": ["Charges from +1 to −3 were calculated, in a supercell of 64 atoms whose images lie 9.6 Å apart. There, at one mean-value k-point, away from Γ, VASP relaxed 38 defect structures with PBEsol, and then, with r²SCAN, the best at each charge that the defect held. A relaxation stops, often at its first step in the second functional, once it is predicted to gain under 4 meV more in the first or 8 meV in the second (16 after its first step), and that gain is counted. One that runs out of steps may have up to 50 meV left. The size correction (after Kumagai and Oba) uses a static permittivity of 8.0 to 9.3 by axis. Of the structures in PBEsol, 8 began from random distortions, at charges of +1 and −1. Where PBEsol left other forms near the best there, the lowest few were relaxed in r²SCAN too. Last, five in PBEsol began from the best structure of a nearby charge. That stage found no clearly lower state that is counted.", "Only the nearest neighbours are listed, so longer bonds may be left out.", "Every value leaves out spin–orbit coupling, which in r²SCAN hardly changes the host's gap.", "The host was relaxed with its symmetry kept. On a coarser k-mesh that both codes took, VASP's gap with the supercell's PAW files differs from our DFT code's in HSE06 by −0.008 eV (−0.2%), and in DD-RSH-CAM by −0.045 eV (−0.7%). The conduction-band bottom is set by our DFT code's gap, so depths below it from VASP's cells would change by as much against VASP's own.", "DD-RSH-CAM's share of exact exchange comes from the electronic permittivity in r²SCAN, and wasn't made self-consistent. Fitted to the screening in the random-phase approximation on r²SCAN's bands, its inverse range is 1.44 Å⁻¹.", "The search can still miss a lower structure. In 91 settled defects of a random sample, twelve further random starting structures at each charge that they held lowered the least energy at some Fermi level by over 0.1 eV in 11, in r²SCAN's first supercell. The median of those falls was 0.4 eV (17% of the gap), and the largest 1.9 eV. Counting unstable charges too, 27 of 424 states fell by over 0.1 eV. This record's values include no such further random structures.", "To scale any error here, 0.1 eV is 1.9% of this crystal's gap in HSE06. The tests and other runs of ours that the methods' notes cite mostly used earlier builds of the programs."], "on r²SCAN": ["Aligned by the mean electrostatic potential, HSE06's valence-band top lies 0.63 eV below r²SCAN's, and its conduction-band bottom 0.11 eV above r²SCAN's, whose gap is 4.48 eV with the supercell's settings. Unless it is said below, a deep level stays put while those edges move, so its depth changes by that edge's shift.", "With r²SCAN, VASP also relaxed the states that are stable or nearly so in a larger supercell, of 128 atoms whose images lie 11.8 Å apart, and corrected them likewise. That changed their energies by −0.01 eV at +1, 0.00 eV at 0 with the electron trapped and +0.17 eV at −1. The results include those changes, while the structures and the relaxation that follows a capture are the first cell's. Any other charge takes the change of the nearest one that was repeated without a trapped carrier. Counting from the valence-band top, the first cell alone gave (+1/0) at 4.11 eV; (0/−1) unsettled at 4.80 eV. Not all of that is settled.", "The charges' crossing (+1/−1) lies 4.55 eV above the valence-band top.", "At a charge of +1, it has 4 N at 2.03 Å, where Ga had 4 N at 1.94 Å. At a charge of −1, it has 3 N at 2.15 Å, where Ga had 4 N at 1.94 Å (of which 1 N is now 2.72 Å away), and one N atom has moved 0.8 Å away from the defect's site. At a charge of 0 the defect has the localised electron. 32% of its orbital is on one Sn, with 55% in all on four N nearby. The Sn's 4 bonds to N, of 2.03 Å, lengthen by between 0.10 and 0.19 Å.", "These energies put the crystal 2 meV per atom above its competing phases of other formulas, which is within the functional's error, so it is taken as level with them, which narrows the chemical potentials' range or fixes them.", "The following capture's numbers are only for information, and aren't settled, since the energy of one of its two charges isn't. At a charge of 0 the defect can capture a hole from the valence-band top, which frees 4.13 eV. The atoms then move, by 1.6 amu^½ Å in mass-weighted distance, and give 1.08 eV to phonons, so the emission peaks at 3.05 eV. Of that relaxation, 0.24 eV is the correction for the cell's size, mostly for the ions' polarisation beyond it. The motion and its forces are only those within the cell. By the forces that set off that motion, the phonons' mean energy is 73 meV, and so the Huang–Rhys factor is 15. That makes the band 0.66 eV wide at half its height in the cold, and 0.70 eV at 300 K. The two states' parabolas cross 2.1 eV up, which is the classical barrier to capture without light. Any error in HSE06's gap passes into these energies.", "At a charge of 0 the electron is loosely trapped. In our tests such ones came out up to 1.1 eV deeper than in HSE06, so that charge's energy and levels aren't settled.", "These numbers aren't settled, and are only for information. The charges that came out stable are +1, 0 and −1. With the Fermi level at the valence-band top, the formation energy came out at 3.45 eV at a charge of 0. A localised carrier's energy is from an orbital of the distorted cell without it, and moves with its band edge from r²SCAN to HSE06. Counted from the valence-band top, the runs put the level (+1/0) at 4.13 eV and the level (0/−1) at 4.97 eV.", "With the Fermi level at the valence-band top, the formation energy is 20.22 eV at a charge of −3. By these runs that charge is never stable, and in a larger cell the defect may not keep it.", "N₂ is taken as no richer than at 1000 K and 1 bar, and all else is at 0 K. With the Fermi level less than 0.67 eV above the valence-band top its energy is below zero, so it would form until it had pushed the Fermi level back.", "HSE06 often makes so wide a gap too narrow, by a few tenths of an eV or, in the widest, by over 2 eV, so levels may lie further from one edge or both than is given, and one just inside the true gap may be missed. The edges' error also passes into the formation energies of charged states, and of those with a shallow or localised carrier.", "The chemical potentials rest on energies at 0 K in r²SCAN, by our DFT code, of the elements, the host and any competing phases, each relaxed within its symmetry and searched for lower magnetic states in small cells. Those phases were picked from lists of known and predicted crystals by earlier calculations and learned potentials' estimates, so one may have been missed. Unmeasured cells that seem to be only the host with a little of the guest weren't counted."], "on HSE06": ["Our DFT code then relaxed the perfect cell and six of the defect's structures in HSE06, on the same lattice. The perfect cell's atoms moved by up to 0.01 Å, which gained 0.01 eV, and the defect's structures were given the same moves beforehand. The valence-band top and the gap of 5.23 eV are HSE06's by our DFT code for the crystal's own cell, whose atoms were relaxed likewise, but on a k-mesh and with its symmetry kept. That hardly changed the gap.", "At each structure's end our DFT code searched for a lower electronic state, with the net spin free. The atoms were held in that search, so it can miss a state that is lower only once they have moved. For the states that count it found none more than 0.03 eV lower.", "With r²SCAN, VASP also relaxed the states that are stable or nearly so in a larger supercell, of 128 atoms whose images lie 11.8 Å apart, and corrected them likewise. That changed their energies by −0.01 eV at +1, 0.00 eV at 0 and +0.17 eV at −1. HSE06 wasn't run in that cell, and its energies at those charges are given the same changes. Any other charge takes the change of the nearest one that was repeated without a trapped carrier. Where its own electron is spread and not trapped, that state takes the change of the one without it.", "As the Fermi level rises through the gap, the defect's charge goes from +1 to −1. (+1/−1) lies 4.49 eV above the valence-band top and 0.74 eV below the conduction-band bottom. It takes more than one electron at once (negative U), and there the charge 0 lies 0.18 eV higher.", "Counting from the valence-band top, the study from r²SCAN's energies, in the same gap, has (+1/0) at 4.13 eV; (0/−1) unsettled at 4.98 eV. That study's energy at a charge of 0 isn't plain r²SCAN's, whose self-interaction tends to spread a carrier. The trapped electron's energy is taken from its orbital, as calculated in the same structure without that carrier. Not all of that study's levels are settled.", "At a charge of +1, it has 4 N at 2.02 Å, where Ga had 4 N at 1.93 Å. At a charge of −1, it has 3 N at 2.13 Å, where Ga had 4 N at 1.93 Å (of which 1 N is now 2.73 Å away), and one N atom has moved 0.8 Å away from the defect's site.", "The defect's own relaxation in HSE06 gained 0.00 eV at +1, 0.02 eV at 0, 0.02 eV at −1, 0.01 eV at −2 and 0.02 eV at −3. With self-interaction taken out, the study in r²SCAN traps an electron 1.10 eV from the conduction-band bottom, at a charge of 0. Methods can differ by half an eV or more on such a carrier, even on one structure.", "The following capture's numbers are only for information, and aren't settled, since one of its two states isn't counted as stable. At a charge of −1 the defect can capture a hole from the valence-band top, which frees 4.30 eV. The atoms then move, by 2.7 amu^½ Å in mass-weighted distance, and give 1.18 eV to phonons, so the emission peaks at 3.13 eV. Of that relaxation, 0.23 eV is the correction for the cell's size, mostly for the ions' polarisation beyond it. The motion and its forces are only those within the cell. By the forces that set off that motion, the phonons' mean energy is 61 meV, and so the Huang–Rhys factor is 19. That makes the band 0.63 eV wide at half its height in the cold, and 0.69 eV at 300 K. The two states' parabolas cross 2.1 eV up, which is the classical barrier to capture without light. Any error in HSE06's gap passes into these energies. This capture is at the level (0/−1), 4.30 eV above the valence-band top and 0.93 eV below the conduction-band bottom. That isn't among the levels above, since the state at a charge of 0 misses being stable by 0.18 eV where it comes nearest. In that state, with one unpaired electron and 58% of the atoms' spin on one Sn and two N, it has 4 N at 2.10 to 2.22 Å, where Ga had 4 N at 1.93 Å.", "HSE06 often makes so wide a gap too narrow, by a few tenths of an eV or, in the widest, by over 2 eV, so levels may lie further from one edge or both than is given, and one just inside the true gap may be missed."], "on DD-RSH-CAM": ["Our DFT code then relaxed the perfect cell and seven of the defect's structures in DD-RSH-CAM, on the same lattice. The perfect cell's atoms moved by up to 0.01 Å, which gained 0.00 eV, and the defect's structures were given the same moves beforehand. The valence-band top and the gap of 5.99 eV are DD-RSH-CAM's by our DFT code for the crystal's own cell, whose atoms were relaxed likewise, but on a k-mesh and with its symmetry kept. That hardly changed the gap. DD-RSH-CAM's share of exact exchange falls from 100% at short range to 23% at long range, which is the inverse of the crystal's electronic permittivity, and is half way between at 0.3 Å.", "At each structure's end our DFT code searched for a lower electronic state, with the net spin free. The atoms were held in that search, so it can miss a state that is lower only once they have moved. For the states that count it found none more than 0.03 eV lower.", "With r²SCAN, VASP also relaxed the states that are stable or nearly so in a larger supercell, of 128 atoms whose images lie 11.8 Å apart, and corrected them likewise. That changed their energies by −0.01 eV at +1, 0.00 eV at 0 and +0.17 eV at −1. DD-RSH-CAM wasn't run in that cell, and its energies at those charges are given the same changes. Any other charge takes the change of the nearest one that was repeated without a trapped carrier. Where its own electron is spread and not trapped, that state takes the change of the one without it.", "As the Fermi level rises through the gap, the defect's charge goes from +1 to −1. (+1/−1) lies 5.12 eV above the valence-band top and 0.87 eV below the conduction-band bottom. It takes more than one electron at once (negative U), and there the charge 0 lies 0.18 eV higher.", "Counting from the valence-band top, the study from r²SCAN's energies, in HSE06's gap of 5.2 eV, has (+1/0) at 4.13 eV; (0/−1) unsettled at 4.98 eV. That puts (+1/0) 1.10 eV below HSE06's conduction-band bottom. That study's energy at a charge of 0 isn't plain r²SCAN's, whose self-interaction tends to spread a carrier. The trapped electron's energy is taken from its orbital, as calculated in the same structure without that carrier. Not all of that study's levels are settled.", "At a charge of +1, it has 4 N at 2.02 to 2.04 Å, where Ga had 4 N at 1.94 Å. At a charge of −1, it has 3 N at 2.12 Å, where Ga had 4 N at 1.94 Å (of which 1 N is now 2.75 Å away), and one N atom has moved 0.9 Å away from the defect's site.", "The defect's own relaxation in DD-RSH-CAM gained 0.00 eV at +1, 0.03 eV at 0, 0.02 eV at −1, 0.02 eV at −2 and 0.02 eV at −3. With self-interaction taken out, the study in r²SCAN traps an electron 1.10 eV from the conduction-band bottom, at a charge of 0. Methods can differ by half an eV or more on such a carrier, even on one structure.", "The following capture's numbers are only for information, and aren't settled, since one of its two states isn't counted as stable. At a charge of −1 the defect can capture a hole from the valence-band top, which frees 4.94 eV. The atoms then move, by 2.8 amu^½ Å in mass-weighted distance, and give 1.22 eV to phonons, so the emission peaks at 3.72 eV. Of that relaxation, 0.23 eV is the correction for the cell's size, mostly for the ions' polarisation beyond it. The motion and its forces are only those within the cell. By the forces that set off that motion, the phonons' mean energy is 61 meV, and so the Huang–Rhys factor is 20. That makes the band 0.64 eV wide at half its height in the cold, and 0.71 eV at 300 K. The two states' parabolas cross 2.8 eV up, which is the classical barrier to capture without light. Any error in DD-RSH-CAM's gap passes into these energies. This capture is at the level (0/−1), 4.94 eV above the valence-band top and 1.05 eV below the conduction-band bottom. That isn't among the levels above, since the state at a charge of 0 misses being stable by 0.18 eV where it comes nearest. In that state, with one unpaired electron and 60% of the atoms' spin on one Sn and two N, it has 4 N at 2.09 to 2.21 Å, where Ga had 4 N at 1.94 Å."]}, "run_times": ["HSE06 single point, with a search for lower states, in our DFT code, 2 runs (64 atoms): 99 to 373 s each on 8 vCPUs (AMD EPYC, Intel Xeon).", "HSE06 relaxation, with a search for lower states, in our DFT code, 7 runs (64 atoms): 53 to 516 s each on 8 vCPUs (AMD EPYC, Intel Xeon).", "HSE06 band edges of the host in our DFT code (16 atoms): 16 s on 16 vCPUs (AMD EPYC).", "HSE06 relaxation of the host's own cell in our DFT code (16 atoms): 155 s on 8 vCPUs (Intel Xeon).", "HSE06 band edges of the host in our DFT code (16 atoms): 84 s on 8 vCPUs (Intel Xeon).", "DD-RSH-CAM single point, with a search for lower states, in our DFT code, 2 runs (64 atoms): 124 to 257 s each on 8 vCPUs (AMD EPYC, Intel Xeon).", "DD-RSH-CAM relaxation, with a search for lower states, in our DFT code, 8 runs (64 atoms): 70 to 881 s each on 8 vCPUs (AMD EPYC, Intel Xeon).", "DD-RSH-CAM band edges of the host in our DFT code (16 atoms): 28 s on 16 vCPUs (AMD EPYC).", "DD-RSH-CAM relaxation of the host's own cell in our DFT code (16 atoms): 94 s on 8 vCPUs (AMD EPYC).", "DD-RSH-CAM band edges of the host in our DFT code (16 atoms): 79 s on 8 vCPUs (AMD EPYC).", "HSE06 single point of a reference in our DFT code, 2 runs (2 to 4 atoms): 26 to 38 s each on 8 vCPUs (AMD EPYC).", "r²SCAN single point, with a search for lower states, in our DFT code, 4 runs (64 atoms): 20 to 57 s each on 8 vCPUs (AMD EPYC, Intel Xeon).", "r²SCAN single point of a reference in our DFT code, 2 runs (2 to 4 atoms): 4 to 5 s each on 8 vCPUs (AMD EPYC)."]}